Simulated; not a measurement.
{"formula": "Sr2ZnBiSb", "space_group": "P2_1/m", "property": "plasma frequency and Fermi velocity", "method": {"name": "r²SCAN+rVV10", "program": "The DFT code and BoltzTraP2 26.3.1", "known_error": "In our tests on 28 metals, its plasma frequencies missed the measured ones by 13% in the median and were mostly too high, most of all in the magnets Fe and FeSn, at 1.7 and 2.6 times the measured."}, "notes": ["BoltzTraP2 interpolated the bands from 474 irreducible k-points. The sums over the Fermi surface are at 300 K, without spin–orbit coupling. The plasma frequency is Drude's, unscreened. All electrons are taken to have one mean free path λ, which isn't calculated. Correlations that make electrons heavier are left out."], "caution": "Some of these results are doubtful; see the notes after them.", "values": {"plasma_frequency_eV": 0.48, "rms_fermi_velocity_1e5_m_per_s": 2.86, "resistivity_times_mean_free_path_1e-16_ohm_m2": 634, "lowest_plasma_frequency_eV": 0.35, "highest_plasma_frequency_eV": 0.63, "resistivity_times_mean_free_path_along_best_axis_1e-16_ohm_m2": 393, "resistivity_times_mean_free_path_along_worst_axis_1e-16_ohm_m2": null}, "structure": {"cell": {"a": 6.971, "b": 4.819, "c": 9.698, "beta": 92.96}, "sites": [["Sr", "2e", 0.1832, 0.25, 0.3571], ["Sr", "2e", 0.2537, 0.25, 0.9024], ["Zn", "2e", 0.5186, 0.25, 0.6394], ["Bi", "2e", 0.7059, 0.25, 0.3826], ["Sb", "2e", 0.7567, 0.25, 0.8666]], "relaxed_in": "r²SCAN+rVV10", "starting_structure": "a calculated one from the Alexandria database"}, "ground_state": {"method": "r²SCAN+rVV10", "program": "dft", "energy_above_hull_meV_per_atom": 24, "magnetic_order": "none"}, "notes_on_the_results": {"notes": ["The plasma frequency is 0.63 eV along b, 0.42 at 18° from the normal to the ab plane and 0.35 at 18° from a, with a root mean square of 0.48. On their own k-mesh, these sums have 0.035 states per eV and atom at the Fermi level.", "The resistivity times λ is 393 × 10⁻¹⁶ Ω m² along b, 816 at 18° from the normal to the ab plane and 1000 at 18° from a, with a harmonic mean of 634. A product of over 999 isn't given as a value, since it is only rough, and the k-mesh's noise can make it far too low.", "In this method it has few carriers, whose number rests on a slight overlap of the bands, so these figures are only rough.", "The remaining notes are on the crystal's structure and ground state.", "The ground state's bands, in r²SCAN+rVV10, touch or overlap only slightly, and that functional can close a real gap.", "Spin–orbit coupling takes the ground state's density of states at the Fermi level from 0.04 to 0.07 per eV per atom."]}, "run_times": {"this_property": ["r²SCAN+rVV10 single point with band energies, 5 runs (10 atoms, 140 k-points): from 15 s (bands at 180 k-points) to 21 s (bands at 320 k-points) on 16 vCPUs, summing to 91 s.", "BoltzTraP2, band interpolation and Boltzmann transport, 3 runs (10 atoms, 4 bands): from 3 s (68 irreducible k-points) to 3 s (474 irreducible k-points) on 4 vCPUs (AMD EPYC), summing to 9 s.", "Together these used 25 vCPU-minutes."]}}